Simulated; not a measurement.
{"formula": "Ca2Rh4SnGe3", "space_group": "P-4m2", "property": "optical response and colour of a metal", "method": {"name": "r²SCAN", "program": "dft", "known_error": "In our tests on 21 metals, its reflectance near 633 nm missed the measured one by 4 percentage points in the median, but by 19 to 28 in copper, TiN and AuAl₂, and in an earlier test by 38 in VN."}, "notes": ["The spectrum is that of independent particles, without local fields or spin–orbit coupling. The free electrons' damping isn't calculated, but taken as 0.1 eV. The transitions between bands are smeared by 0.1 eV, and their lifetimes, which would smooth peaks and dips, are left out.", "A reflectance is a flat surface's at normal incidence, and the colour is that of its mirror reflection in daylight. They and ε are means over polarisations. The film is free-standing and has that mean ε, and the sunlight is AM1.5G. The sphere is far smaller than the wavelength, and a value for a range is a mean over photon energy.", "The lowest plasmon is taken as the first energy at which ε₁ rises through zero with an ε₂ under 2, or under 5 if that zero is sharp. The strongest peak of energy loss can lie far higher. Over 8 eV ε₁ often grazes zero, so the plasmon can be many eV wide, and another zero could have counted. Its energy hasn't been tested against measurement."], "structure": {"cell": {"a": 4.234, "c": 10.363}, "sites": [["Ca", "2g", 0, 0.5, 0.2412], ["Rh", "1a", 0, 0, 0], ["Rh", "1b", 0.5, 0.5, 0], ["Rh", "2g", 0, 0.5, 0.6426], ["Sn", "1c", 0.5, 0.5, 0.5], ["Ge", "1d", 0, 0, 0.5], ["Ge", "2g", 0, 0.5, 0.8783]], "relaxed_in": "r²SCAN", "starting_structure": "a calculated one from the Alexandria database"}, "values": {"unscreened_plasma_energy_of_free_electrons_eV": 3.69, "least_unscreened_plasma_energy_over_polarisations_eV": 2.47, "polarisation_of_plasmon_and_onset": "across c", "lowest_plasmon_eV": 14.64, "interband_onset_eV": null, "reflectance_percent": {"450 nm": 47, "550 nm": 52, "633 nm": 64, "650 nm": 64}, "permittivity_at_633_nm": {"ε1": -8.3, "ε2": 14}, "interband_ε2": {"0.5 eV": 86, "0.75 eV": 49, "1 eV": 33, "1.25 eV": 35, "1.5 eV": 24, "2 eV": 13, "3 eV": 7.9, "5 eV": 6.3}, "plasmonic_quality_−ε1/ε2_at_633_nm": 0.59, "colour_CIELAB": {"L*": 79, "a*": 4, "b*": 8, "C*": 9}, "sunlight_absorbed_by_an_opaque_piece_percent": 39, "daylight_through_a_10_nm_film_percent": 35, "width_of_hyperbolic_range_eV": 0.0, "absorption_of_a_small_sphere_in_water_um2_per_um3": {"400 to 700 nm": 25, "700 to 1350 nm": 5.4}, "mean_interband_ε2_from_800_to_2500_nm": 42}, "ground_state": {"method": "r²SCAN", "program": "dft", "energy_above_hull_meV_per_atom": 61, "magnetic_order": "none"}, "notes_on_the_results": {"notes": ["The free electrons' plasma energy is 3.69 eV (4.2 across c and 2.5 along c). The plasmon is given for light polarised across c, where the crystal conducts best. That polarisation's ε₁ first rises through zero at 3.27 eV, but with an ε₂ of 7.2 that is too damped to count as a plasmon. The lowest zero that is sharp, or has little loss, is the plasmon at 14.64 eV.", "For light polarised across c, the ε₂ of the transitions between bands is already over 1 at 0.3 eV, the lowest energy that is looked at, so no onset is given. A clear window, in which it stays under 1 just above the plasmon, is looked for only where the plasmon lies under 5 eV.", "At 633 nm, by axis, ε is −5.3 + 16i across c and −14 + 9.9i along c. Depending on the polarisation, it reflects 58% across c and 76% along c, a contrast of 18 points.", "The absorption of a small sphere of it in water has no strong, clear peak between 0.5 and 5 eV, but rises to 57 μm² per μm³ by 5 eV. The sphere's plasmon needs ε₁ near −3.5 and a small ε₂.", "From 5.16 eV to 6.33 eV, ε₁ is negative for one polarisation and positive for another, and that is the widest of several such stretches. But to count as hyperbolic it has to be larger in size than ε₂ in both, and no such range is 0.05 eV wide. Within that stretch it comes nearest at 5.84 eV, where ε is 0.97 + 6.7i across c and −0.69 + 5.4i along c."]}, "run_times": {"this_property": ["r²SCAN single point with independent-particle optics (10 atoms, 300 k-points, 75-point k-mesh for the optics, 161 bands, k·p interpolation between the k-points): 95 s on 4 vCPUs (AMD EPYC)."]}}